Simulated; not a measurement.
{"formula": "HfTaRu2", "space_group": "P4/mmm", "property": "Mössbauer parameters", "of": {"nucleus": "99Ru"}, "method": {"name": "r²SCAN", "program": "dft", "known_error": "In our tests its isomer shifts missed 11 measured ones by 0.06 mm/s on average, of a range of 1.9."}, "notes": ["The parameters are for atoms at rest. Velocities are for the γ ray of 89.4 keV. The coupling is eQVzz, for the excited level's tabulated quadrupole moment Q of +231 mb (Stone, IAEA, INDC(NDS)-0833, 2021).", "The hyperfine field rests on the calculated magnetic order, leaves out its orbital and dipolar parts, which can be as large, and isn't given as a value. In our tests on two oxides, with parallel spins, it was 0.9 and 2.9 times the measured one.", "The isomer shift is against Ru metal, from the density at the nucleus by a straight line that is fitted to the measured shifts of 11 sites. Four of those are complex ions, which we calculated in salts of our own choice. We haven't compared this nucleus's calculated couplings with measured ones.", "Spin–orbit coupling is left out, which can move the gradients at and beside Hf and Ta. In our tests it moved some heavy elements' by next to nothing, and Bi's in Bi₂Se₃ by over half.", "The gradients are those of the magnetic state, whose order, uneven filling of the orbitals or slight distortion can give a site a gradient or an asymmetry that the structure's symmetry forbids."], "caution": "The crystal's structure or ground state is in some doubt; see the notes after the results.", "structure": {"cell": {"a": 3.171, "c": 6.469}, "sites": [["Hf", "1a", 0, 0, 0], ["Ta", "1b", 0, 0, 0.5], ["Ru", "2h", 0.5, 0.5, 0.2574]], "relaxed_in": "r²SCAN", "starting_structure": "a calculated one from the Alexandria database"}, "values": {"sites": {"Ru": {"isomer_shift_mm_per_s": -0.06, "quadrupole_coupling_mm_per_s": 0.06, "Vzz_1e21_V_per_m2": 0.75, "asymmetry": 0, "Vzz_axis": "along c", "contact_hyperfine_field_T": null}}}, "ground_state": {"method": "r²SCAN", "program": "dft", "energy_above_hull_meV_per_atom": 49, "magnetic_order": "ferromagnetic", "kind_of_order_is_decided_in_this_method": false}, "notes_on_the_results": {"notes": ["At Ru the calculation gives a contact hyperfine field of +0.8 T, counted as positive along the crystal's net spin moment.", "By Löwdin's projections, Ru's d orbitals hold 7.38 electrons, and dxy + dx²−y² − (dxz + dyz)/2 − dz² is −0.03, with z along the axis of Vzz. These counts move charge from anions to cations, so they compare only between sites with like neighbours, and to about 0.03 electron. A positive imbalance makes Vzz more positive, but uneven p orbitals, which aren't counted, often outweigh it.", "The remaining notes are on the crystal's structure and ground state.", "The magnetic order is undecided, since the lowest states are too close to rank with confidence. DFT often gives a metal weak moments that the real one lacks, so this one's may not be real."]}, "run_times": {"this_property": ["r²SCAN single point with electric field gradients, 2 runs (4 atoms, spin-polarised): 53 s (5,832 k-points) and 74 s (15,000 k-points) on 16 vCPUs (Intel Xeon).", "r²SCAN single point (4 atoms, 3,150 k-points, spin-polarised): 85 s on 4 vCPUs (Intel Xeon).", "Together these used 40 vCPU-minutes."]}}